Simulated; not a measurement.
{"formula": "BaNb10SiO19", "space_group": "P6_3", "property": "surface energy and band edges", "of": {"face": "(0 0 0 1)", "terminations": ["3 O, with 3 Nb at 1.18 Å and 6 O at 2.35 Å beneath it as cut", "Ba, with 3 O at 0.10 Å beneath it as cut"]}, "method": {"name": "r²SCAN on a slab, with HSE06 for the band edges that are marked so", "program": "dft"}, "notes": ["The cut breaks 11.5 Ba–O (2.97 to 2.98 Å) and 11.5 Nb–O (2.08 to 2.24 Å) bonds per nm², for the two new faces together.", "The slab's two sides differ, so its energy and stress are their means, and any pair of numbers is in the order of the terminations.", "The slab is bare and stoichiometric. A learned potential (PET-OMat) chose its cut and starting positions, from which r²SCAN relaxed it, with its middle held.", "The remaining notes are on the crystal's structure and ground state.", "r²SCAN can choose the wrong magnetic order, or give one to a crystal that really has none."], "caution": "Some of these results are doubtful; see the notes after them.", "values": {"mean_surface_energy_J_per_m2": null, "ionisation_energy_eV": null, "electron_affinity_eV": null}, "structure": {"cell": {"a": 7.772, "c": 14.521}, "sites": [["Ba", "2b", "1/3", "2/3", -0.0004], ["Nb", "2b", "1/3", "2/3", 0.2595], ["Nb", "6c", 0.0464, 0.8195, 0.4182], ["Nb", "6c", 0.1145, 0.639, 0.7528], ["Nb", "6c", 0.1368, 0.4503, 0.5917], ["Si", "2a", 0, 0, 0.2012], ["O", "2a", 0, 0, 0.3148], ["O", "6c", 0.0503, 0.7923, 0.9927], ["O", "6c", 0.079, 0.8508, 0.6716], ["O", "6c", 0.0953, 0.6427, 0.5101], ["O", "6c", 0.1001, 0.592, 0.1721], ["O", "6c", 0.1338, 0.4355, 0.839], ["O", "6c", 0.1587, 0.4245, 0.3292]], "relaxed_in": "r²SCAN", "starting_structure": "a calculated one from the Materials Project", "slab": {"atoms": 248, "thickness_A": 29.0, "surface_cell": {"a": 7.77, "b": 13.46, "gamma": 90.0}}}, "ground_state": {"method": "r²SCAN", "program": "dft", "energy_above_hull_meV_per_atom": 0, "magnetic_order": "antiferromagnetic"}, "notes_on_the_results": {"notes": ["The slab, or the cell that it's set against, may not have kept the crystal's state of spins and orbitals, since the slab has under a quarter of that cell's gap. So its figures are unreliable, and none is given as a value.", "The remaining notes are on the crystal's structure and ground state.", "Where a spin is spread over several atoms, as here, the gap in r²SCAN was typically about half of HSE06's in our tests."], "on_the_method": {"known_error": "None applies, since it gives no value."}}, "run_times": {"this_property": ["The learned potential PET-OMat, first guess at the structure, which DFT may not use (124 atoms): 23 s on 4 vCPUs (AMD EPYC).", "The learned potential PET-OMat, screening and relaxations of candidate slabs, 4 runs: from 8 s (at most 96 atoms) to 4.8 min (at most 200 atoms, 1 face) on 16 vCPUs, summing to 9.2 min.", "r²SCAN single point, 7 runs (spin-polarised): from 8.9 min (124 atoms, 175 k-points) to 1.8 h (248 atoms, 35 k-points, cell with vacuum) on 32 vCPUs, summing to 5.6 h.", "r²SCAN single point, 10 runs (spin-polarised): from 2.6 min (124 atoms, 6 k-points, cell with vacuum) to 13 min (248 atoms, 8 k-points, cell with vacuum) on 16 vCPUs, summing to 57 min.", "r²SCAN relaxation in a fixed cell, 5 runs (124 atoms, spin-polarised, cell with vacuum): from 7.8 min (6 k-points, 11 steps) to 17 min (6 k-points, 22 steps) on 16 vCPUs (AMD EPYC), summing to 57 min.", "r²SCAN relaxation in a fixed cell, 4 runs (248 atoms, spin-polarised, cell with vacuum): from 16 min (6 k-points, 16 steps) to 84 min (15 k-points, 12 steps) on 32 vCPUs, summing to 3.1 h.", "r²SCAN single point with band energies, 2 runs (248 atoms, 35 k-points, bands at 17 k-points, spin-polarised, cell with vacuum): 69 to 79 min each on 32 vCPUs (Intel Xeon).", "r²SCAN single point with band energies, 3 runs (spin-polarised): from 29 s (124 atoms, 4 k-points, bands at 1 k-point) to 22 min (248 atoms, 8 k-points, bands at 14 k-points, cell with vacuum) on 16 vCPUs (AMD EPYC), summing to 24 min.", "HSE06 single point with band energies (124 atoms, 4 k-points, bands at 3 k-points, spin-polarised): 12 min on 32 vCPUs (AMD EPYC).", "HSE06 single point, 3 runs (124 atoms, 6 k-points, spin-polarised, cell with vacuum): 19 to 50 min each on 32 vCPUs (Intel Xeon), summing to 95 min.", "Together these used 455 vCPU-hours.", "These runs were for 4 cuts of its faces together."]}}